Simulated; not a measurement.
{"formula": "Hf2CoIn", "space_group": "C2/m", "property": "relaxed structure and formation energy", "method": {"name": "r²SCAN", "program": "dft", "known_error": "On alloys and other crystals with few anions or none in our tests, it missed measured formation enthalpies by 0.05 eV per atom and volumes by 1.5% on average. Its competing phases and elements may have used any of our builds. Put on one zero, their energies agreed within 0.13 meV per atom in nine of ten, but about one magnetic run in fifty ended in another state."}, "notes": ["A learned potential took the relaxation's first steps, and DFT finished it. No distortion of lower symmetry was looked for, except any that an order of spins or orbitals brings, so the crystal may be unstable against one.", "The values with spin–orbit coupling rest on a further run, with no atom moved. All the others leave it out.", "The hull is built from a list of measured and predicted phases of these elements, in the same method. Most of those were relaxed by a learned potential and then loosely by DFT, which in a few left the potential's cell as it was.", "In our tests the cohesive energies of 22 transition metals missed by 0.4 eV per atom on average, and a compound carries its elements' errors in proportion.", "The states at the Fermi level are averaged over about 0.1 eV.", "A label such as Hf1 counts that element's sites, in the structure's order.", "The formation energy is relative to hcp Hf, ferromagnetic fcc Co (lower in r²SCAN than its usual form) and tetragonal In.", "Our list of phases has no other structure of this formula, so none was compared.", "r²SCAN puts the magnetic metals Cr, Fe and Co too low in energy beside many of their compounds, so one that has been made can seem unstable, most of all where that element is among its competing phases. In our tests, the formation energies of CoSb, Co₂P, Zr₂Co, HfCo₂, FeGe, FeSi and Cr₃Si lay about 0.1 to 0.2 eV per atom above measured ones, but those of Pt's alloys with Cr or Fe (CrPt₃, FePt, FePt₃ and Fe₃Pt) lay about as far below."], "values": {"formation_energy_eV_per_atom": -0.291, "energy_above_hull_meV_per_atom": 52, "cohesive_energy_eV_per_atom": 5.25, "band_gap_eV": 0.0, "states_at_fermi_level_per_eV_per_atom": 0.76, "unenhanced_sommerfeld_coefficient_mJ_per_K2_per_mol_of_atoms": 1.8, "density_g_per_cm3": 11.44, "volume_Å3_per_atom": 19.27, "magnetic_order": "none", "formation_energy_with_spin_orbit_eV_per_atom": -0.298, "band_gap_with_spin_orbit_eV": 0.0, "states_at_fermi_level_with_spin_orbit_per_eV_per_atom": 0.76, "dimensions_of_bonding": 3, "is_polar": false, "nearest_neighbours_Å": {"Hf–Co": 2.5, "Co–In": 2.71}, "neighbours": {"Hf1": "4 Co (2 at 2.55 and 2 at 2.74 Å), 4 In (2 at 3.14 and 2 at 3.22 Å) and 6 Hf at 3.21 to 3.32 Å", "Hf2": "3 Co (2 at 2.50 and 1 at 3.08 Å, the nearest two 83° apart), 3 In (1 at 3.09 and 2 at 3.17 Å) and 7 Hf at 3.10 to 3.32 Å", "Co": "7 Hf (6 at 2.50 to 2.74 and 1 at 3.08 Å), 1 Co at 2.60 Å and 1 In at 2.71 Å", "In": "1 Co at 2.71 Å, 3 In (1 at 3.08 and 2 at 3.31 Å) and 7 Hf at 3.09 to 3.22 Å"}, "lowest_mixture_of_other_formulas": [{"formula": "Hf5Co2In4", "space_group": "Pbam", "share_of_atoms": 0.55, "formation_energy_eV_per_atom": -0.338, "structure_is_by_analogy": true}, {"formula": "HfCo", "space_group": "Pm-3m", "share_of_atoms": 0.3, "formation_energy_eV_per_atom": -0.412, "structure_is_from": "the Materials Project"}, {"formula": "Hf2In", "space_group": "I4/mmm", "share_of_atoms": 0.15, "formation_energy_eV_per_atom": -0.22, "structure_is_by_analogy": true}], "energy_above_that_mixture_meV_per_atom": 52}, "structure": {"cell": {"a": 13.152, "b": 3.312, "c": 7.121, "beta": 96.43}, "sites": [["Hf", "4i", 0.0536, 0, 0.3083], ["Hf", "4i", 0.2322, 0, 0.6771], ["Co", "4i", 0.4062, 0, 0.4205], ["In", "4i", 0.3867, 0, 0.0371]], "relaxed_in": "r²SCAN", "before_relaxation": {"source": "a calculated one from the Open Quantum Materials Database", "space_group": "C2/m", "cell": {"a": 13.111, "b": 3.336, "c": 7.165, "beta": 96.32}, "sites": [["Hf", "4i", 0.054, 0, 0.308], ["Hf", "4i", 0.2325, 0, 0.6754], ["Co", "4i", 0.4063, 0, 0.4219], ["In", "4i", 0.3851, 0, 0.0366]]}}, "notes_on_the_results": {"notes": ["The relaxed crystal is itself among the listed phases, one from OQMD.", "No lower state came from starting with parallel or opposed spins. The first, coarse run had moments, which died in the relaxation."]}, "run_times": {"relaxation_and_ground_state": ["The learned potential PET-OMat, first guess at the structure, which DFT may not use (8 atoms): 15 s on 4 vCPUs (AMD EPYC).", "r²SCAN single point, 3 runs (8 atoms): from 18 s (360 k-points, light settings) to 27 s (80 k-points, spin-polarised) on 4 vCPUs (AMD EPYC), summing to 66 s.", "r²SCAN single point, 9 runs: from 14 s (8 atoms, 360 k-points, spin-polarised, light settings) to 56 s (16 atoms, 192 k-points, spin-polarised, light settings) on 16 vCPUs (AMD EPYC), summing to 5.0 min.", "r²SCAN relaxation, 3 runs (8 atoms): from 22 s (640 k-points, 4 steps) to 41 s (270 k-points, spin-polarised, 5 steps) on 16 vCPUs (AMD EPYC), summing to 1.7 min.", "r²SCAN single point with band energies (8 atoms, 360 k-points, bands at 424 k-points): 19 s on 16 vCPUs (AMD EPYC).", "r²SCAN single point with density of states (8 atoms, 144 k-points, 1,152-point k-mesh for the density of states): 11 s on 16 vCPUs (AMD EPYC).", "r²SCAN+SOC single point with density of states (8 atoms, 144 k-points, 1,152-point k-mesh for the density of states): 44 s on 16 vCPUs (AMD EPYC).", "Together these used 2.2 vCPU-hours."]}}